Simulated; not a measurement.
{"compound": "Mg2(NiPr2)2(tBu)2", "formula": "C20H46Mg2N2", "g_per_mol": 363.2, "ligands_with_charges_guessed_from_their_bond_lengths": {"NiPr2": "CC(C)[N-]C(C)C, bound by 1 N to 2 metal atoms", "tBu": "C[C-](C)C, bound by 1 C"}, "crystal": "The start is a measured structure (at 123 K, Conway et al., 2005, doi:10.1039/b501502b; COD 7008325). As it's used here, it's in P2_1/c and is made of molecules, with 4 C20H46Mg2N2 in a primitive cell.", "method": "Plane-wave PAW DFT in VASP 6.6.1, at 520 eV, without spin–orbit coupling. rev-vdW-DF2 relaxed the crystal, with its cell and in its starting symmetry unless a mode at Γ proved clearly unstable, and the free molecule. r²SCAN-D4, r²SCAN+rVV10 and, in all but the dearest crystals, PBE0-D4 are single points on those structures. The compound is taken to stay this crystal and to evaporate whole: melting, other crystal forms, the loss of a ligand and decomposition weren't calculated, so a value doesn't show that it can be sublimed. Each molecule is in a cube that keeps it over 9 Å from its images, with a dipole correction. The crystal's k-mesh is 2×2×1 for its energies, in a primitive cell of 10.3×12.5×18.5 Å, and repeats over at least 10.5 Å for its relaxation. PBE0's exact exchange is cut off at 7 Å in both phases. No other size of molecule was tried in the vapour. Its vibrations weren't calculated, so it has no vapour pressure, and the crystal's stability is untested.", "known_errors": ["In a check against measurements, rev-vdW-DF2 met our marks for enthalpies and temperatures, but missed our mark for changes between like compounds. They're mostly halides, carbonyls, cyclopentadienyls and β-diketonates, with no amide or alkoxide. Some vibrations, single points and gases' shapes were redone after its first scores.", "On 69 measured crystals the enthalpy's mean error was 13% in rev-vdW-DF2, 13% in r²SCAN-D4, 19% in r²SCAN+rVV10 and 11% in PBE0-D4, with biases of +8%, +3%, +17% and +3%. Part of that is the measurements', as two of one compound differ by 13% on average, in the 39 that have several. In rev-vdW-DF2 the change between 92 like pairs was off by 14 kJ/mol (81% of its mean size), with the right sign in 40 of the 53 changes of 10 kJ/mol or more.", "On 29, the kelvins at which a measured pressure is reached were off by 8%, 12%, 8% and 12%, in that order of methods, and the pressures by a mean 1.0, 1.6, 1.0 and 1.7 powers of ten. For the 16 metal-organics, hypothetical packings included, log10 of the calculated pressure over the measured one averaged +1.2, +1.9, +0.1 and +2.4, and 9 M(acac)3's entropies of sublimation were 12 to 20% too high, which r²SCAN+rVV10's high enthalpies offset.", "Hypothetical packings were off by 24% in 25 enthalpies and 15% in 6 temperatures, in rev-vdW-DF2. The worst temperature, ZrBr4's, was off by -44%.", "A second DFT program, our DFT code, repeated 44 early crystals' static energies on the same structures. It differed by a mean 1.5% in r²SCAN+rVV10, but was always lower in rev-vdW-DF2: by 4 to 7% for compounds with carbon, and by up to 18% for halides.", "In small crystals, 680 eV (six tested) or finer grids (five) moved the static energies by 0.6% at most. Another 3 Å on the least vacuum and the mesh's least repeat (eleven) moved them by up to 0.3%, or 2% in SbI3. A larger cell for the vibrations moved six crystals' entropies by up to 1.6%, and their lowest optical modes by up to 7%, but in 39 whose first cell had forces of over 0.04 eV/Å it moved the entropy by up to 6%, and in 17 of those a low mode by 10 to 58%. ", "For a random 30 early molecules of over 35 atoms, a longer search of the gas's shapes, from another seed, gained at most 0.6 kJ/mol (0.3% of the static energy). "], "spin": {"net_unpaired_electrons": "0", "about": "No other spin of the crystal's own molecule was calculated. The monomer's spin was chosen separately."}, "sublimation": [{"change": "Mg2(NiPr2)2(tBu)2, crystal → Mg2(NiPr2)2(tBu)2, gas", "static_energy_kJ_per_mol": {"rev-vdW-DF2": 136.5, "r²SCAN-D4": 119.4, "r²SCAN+rVV10": 140.3, "PBE0-D4": 107.8, "range": "32.5 kJ/mol, 26% of their mean size"}, "enthalpy_at_298_K_kJ_per_mol_guessed_as_2RT_less": {"rev-vdW-DF2": 131.5, "r²SCAN-D4": 114.5, "r²SCAN+rVV10": 135.3, "PBE0-D4": 102.9, "range": "32.4 kJ/mol, 27% of their mean size"}}, {"change": "1/2 Mg2(NiPr2)2(tBu)2, crystal → MgC10H23N (the monomer), gas", "static_energy_kJ_per_mol": {"rev-vdW-DF2": 172.3, "r²SCAN-D4": 173.9, "r²SCAN+rVV10": 185.9, "PBE0-D4": 167.2, "range": "18.7 kJ/mol, 11% of their mean size"}, "enthalpy_at_298_K_kJ_per_mol_guessed_as_2RT_less": {"rev-vdW-DF2": 167.4, "r²SCAN-D4": 169.0, "r²SCAN+rVV10": 180.9, "PBE0-D4": 162.2, "range": "18.7 kJ/mol, 11% of their mean size"}}], "parts_of_the_first_static_energy_kJ_per_mol": {"parting_the_rigid_molecules_in_rev-vdW-DF2": 143.2, "their_relaxing_in_the_gas_in_rev-vdW-DF2": -6.8, "the_D4_term_of_r²SCAN-D4": 80.4, "the_D4_term_of_PBE0-D4": 124.4}, "in_rev-vdW-DF2": {"mean_bonds_Å": {"measured": {"Mg–C": 2.151, "Mg–N": 2.101, "Mg to Mg (bridged, and perhaps no bond)": 2.896}, "relaxed_crystal": {"Mg–C": 2.169, "Mg–N": 2.113, "Mg to Mg (bridged, and perhaps no bond)": 2.915}, "gas": {"Mg–C": 2.155, "Mg–N": 2.115, "Mg to Mg (bridged, and perhaps no bond)": 2.908}}, "crystal": {"density_g_per_cm3": 1.025, "short_contacts_between_molecules_Å": {"C···H": 2.87, "H···H": 2.3, "C···C": 3.57}, "space_group": "P2_1/c", "hall_symbol": "-P 2ybc", "cell_Å_and_degrees": [10.267, 12.485, 18.53, 90.0, 97.61, 90.0], "fractional_sites": "Mg 0.8763 0.2245 0.1388; Mg 0.6289 0.2526 0.0437; N 0.8297 0.2668 0.0282; N 0.6765 0.2063 0.1531; C 0.8783 0.4427 0.0852; C 0.8105 0.4323 0.9501; C 0.9997 0.1647 0.9686; C 0.7811 0.0850 0.9814; C 0.7301 0.3340 0.2568; C 0.5333 0.3653 0.1629; C 0.5098 0.0582 0.1590; C 0.7218 0.0549 0.2442; C 0.0716 0.2506 0.2796; C 0.1080 0.0861 0.2107; C 0.1714 0.2623 0.1651; C 0.3748 0.1554 0.9643; C 0.3690 0.3534 0.9678; C 0.5049 0.2619 0.8859; C 0.8830 0.3748 0.0168; C 0.8538 0.1896 0.9707; C 0.6216 0.2804 0.2044; C 0.6553 0.0911 0.1690; C 0.0674 0.2040 0.2029; C 0.4582 0.2568 0.9611; H 0.7769 0.4509 0.0983; H 0.9146 0.5245 0.0783; H 0.9409 0.4093 0.1333; H 0.8182 0.3880 0.8995; H 0.8507 0.5132 0.9439; H 0.7052 0.4413 0.9555; H 0.0574 0.2366 0.9596; H 0.0114 0.1085 0.9240; H 0.0432 0.1278 0.0205; H 0.8190 0.0465 0.0337; H 0.7936 0.0270 0.9381; H 0.6735 0.0959 0.9795; H 0.7906 0.2741 0.2894; H 0.6898 0.3896 0.2945; H 0.7954 0.3822 0.2268; H 0.5885 0.4141 0.1271; H 0.4946 0.4226 0.2000; H 0.4486 0.3281 0.1293; H 0.4554 0.0980 0.1990; H 0.4612 0.0790 0.1041; H 0.5006 0.9710 0.1662; H 0.8270 0.0762 0.2527; H 0.6747 0.0922 0.2881; H 0.7143 0.9672 0.2500; H 0.0039 0.2089 0.3120; H 0.0465 0.3369 0.2796; H 0.1720 0.2427 0.3106; H 0.2080 0.0783 0.2424; H 0.1125 0.0465 0.1577; H 0.0407 0.0382 0.2399; H 0.2709 0.2530 0.1972; H 0.1534 0.3495 0.1598; H 0.1785 0.2308 0.1100; H 0.3282 0.1515 0.0146; H 0.4321 0.0808 0.9611; H 0.2933 0.1528 0.9179; H 0.4217 0.4304 0.9650; H 0.3253 0.3533 0.0192; H 0.2855 0.3543 0.9226; H 0.4199 0.2581 0.8416; H 0.5711 0.1951 0.8763; H 0.5579 0.3370 0.8778; H 0.9881 0.3685 0.0088; H 0.8133 0.2214 0.9164; H 0.5588 0.2350 0.2377; H 0.7022 0.0450 0.1281"}, "gas": {"Mg2(NiPr2)2(tBu)2": {"search": "The learned potential OrbMol-v2 relaxed 40 shaken starts, with any groups turned, and no other isomer tried. DFT relaxed the shape that it has in the crystal's start, and the potential's lowest. They ended within 0.3 kJ/mol.", "ligand_atoms_at_bonding_distance": "Mg has 1 C and 2 N (×2)", "dipole_D": 0.77, "structure_Å": "Mg -0.912 -0.856 0.731; Mg 0.956 0.890 -0.655; N 0.466 -1.165 -0.841; N -0.478 1.205 0.869; C 1.860 -1.923 1.034; C 2.721 -2.208 -1.298; C -0.688 -2.765 -2.429; C -1.068 -0.301 -2.556; C -0.091 0.830 3.321; C 1.569 2.132 1.945; C -1.444 3.356 -0.047; C -2.856 1.884 1.444; C -2.667 -1.978 3.045; C -3.612 -2.230 0.761; C -1.714 -3.661 1.491; C 1.947 3.496 -2.019; C 3.738 1.968 -1.238; C 2.418 1.399 -3.262; C 1.462 -2.177 -0.421; C -0.047 -1.388 -2.214; C 0.089 1.771 2.122; C -1.711 1.917 0.420; C -2.315 -2.252 1.581; C 2.338 2.024 -1.863; H 2.338 -0.934 1.155; H 2.580 -2.678 1.384; H 0.996 -1.983 1.726; H 2.487 -2.443 -2.347; H 3.425 -2.974 -0.937; H 3.233 -1.231 -1.276; H 0.029 -3.586 -2.282; H -1.079 -2.850 -3.455; H -1.527 -2.916 -1.728; H -1.958 -0.372 -1.903; H -1.417 -0.401 -3.594; H -0.652 0.722 -2.471; H -1.150 0.580 3.478; H 0.297 1.280 4.250; H 0.464 -0.113 3.164; H 2.170 1.236 1.694; H 2.003 2.543 2.870; H 1.706 2.877 1.145; H -1.078 3.985 0.781; H -0.688 3.383 -0.847; H -2.365 3.822 -0.432; H -3.098 0.851 1.742; H -2.600 2.449 2.355; H -3.766 2.337 1.021; H -3.143 -0.991 3.191; H -1.784 -2.019 3.706; H -3.389 -2.736 3.427; H -4.337 -2.989 1.141; H -3.446 -2.466 -0.306; H -4.127 -1.253 0.807; H -2.438 -4.426 1.858; H -0.803 -3.770 2.108; H -1.449 -3.948 0.458; H 1.881 4.026 -1.052; H 0.976 3.622 -2.531; H 2.702 4.045 -2.630; H 4.118 0.936 -1.131; H 3.778 2.441 -0.240; H 4.478 2.510 -1.873; H 3.161 1.936 -3.897; H 1.454 1.445 -3.801; H 2.733 0.341 -3.237; H 1.010 -3.191 -0.452; H 0.781 -1.290 -2.949; H -0.436 2.714 2.367; H -2.076 1.365 -0.472"}, "MgC10H23N (the monomer)": {"search": "The learned potential OrbMol-v2 relaxed 40 shaken starts, with its groups turned and its ligands swung about the metal. DFT relaxed the shape that it has in the crystal's start, and the potential's lowest. They ended within 0.3 kJ/mol.", "net_unpaired_electrons": 0, "ligand_atoms_at_bonding_distance": "Mg has 1 C and 1 N", "dipole_D": 1.1, "structure_Å": "Mg -0.442 -0.404 0.085; N 0.933 0.934 -0.154; C -0.447 1.697 -1.988; C 2.050 1.786 -2.223; C 2.173 2.348 1.497; C 1.976 -0.141 1.745; C -1.312 -3.161 0.968; C -3.076 -1.419 1.219; C -2.511 -2.302 -1.042; C 0.873 1.898 -1.242; C 2.074 1.012 0.745; C -1.934 -1.915 0.325; H -1.309 1.831 -1.308; H -0.488 0.682 -2.430; H -0.569 2.412 -2.816; H 3.013 1.959 -1.720; H 1.961 2.527 -3.034; H 2.076 0.777 -2.667; H 2.282 3.195 0.803; H 3.042 2.358 2.173; H 1.259 2.514 2.093; H 1.056 -0.041 2.356; H 2.824 -0.159 2.444; H 1.959 -1.117 1.224; H -0.899 -2.958 1.971; H -0.502 -3.594 0.355; H -2.080 -3.958 1.094; H -3.848 -2.213 1.340; H -3.591 -0.538 0.798; H -2.734 -1.152 2.234; H -3.000 -1.453 -1.551; H -3.286 -3.094 -0.927; H -1.745 -2.705 -1.727; H 0.866 2.941 -0.851; H 3.030 0.874 0.189"}}}, "run_times": ["r²SCAN single point on a molecule, to choose its spin, in VASP (70 atoms): 53 s on 32 vCPUs (Intel Xeon).", "rev-vdW-DF2 relaxation of a crystal and its cell in VASP (280 atoms): 1,866 s on 32 vCPUs (AMD EPYC).", "single points on a crystal, up to r²SCAN+rVV10, in VASP (280 atoms): 737 s on 32 vCPUs (AMD EPYC).", "single points on a crystal, up to PBE0, in VASP (280 atoms): 3,228 s on 32 vCPUs (AMD EPYC).", "rev-vdW-DF2 single point on a molecule in its crystal's shape, in VASP (70 atoms): 99 s on 32 vCPUs (AMD EPYC).", "a search of a molecule's shapes, with the learned potential OrbMol-v2, 3 runs (35 to 70 atoms): 56 to 229 s each on 8 vCPUs (AMD EPYC, Intel Xeon).", "rev-vdW-DF2 relaxation of a molecule in VASP, 2 runs (70 atoms): 566 to 593 s each on 32 vCPUs (AMD EPYC).", "single points on a molecule, up to r²SCAN+rVV10, in VASP (70 atoms): 296 s on 32 vCPUs (AMD EPYC).", "single points on a molecule, up to PBE0, in VASP (70 atoms): 259 s on 32 vCPUs (AMD EPYC).", "r²SCAN single point on a molecule, to choose its spin, in VASP (35 atoms): 51 s on 16 vCPUs (Intel Xeon).", "rev-vdW-DF2 relaxation of a molecule in VASP, 2 runs (35 atoms): 225 to 664 s each on 16 vCPUs (AMD EPYC, Intel Xeon).", "single points on a molecule, up to r²SCAN+rVV10, in VASP (35 atoms): 518 s on 16 vCPUs (Intel Xeon).", "single points on a molecule, up to PBE0, in VASP (35 atoms): 99 s on 16 vCPUs (Intel Xeon)."]}